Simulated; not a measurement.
{"molecule": "Si(CF3)F", "what": "The cross section and rate for the ionisation of fluoro(trifluoromethyl)silicon by electrons, with its polarisability, in the gas", "formula": "CF4Si", "ligands": {"CF3": "trifluoromethyl"}, "about": "Each species is calculated as one molecule in vacuum, in its lowest form found. Molecules are chosen to fill series, and some have never been made.", "series": ["The ions of SiFX, in the gas", "The ions of Si(CF3)X, in the gas", "The ions of Si(CF3)₂₋ₙFₙ, in the gas", "The ions of Si(CF3)Fₙ, in the gas"], "method": {"structure": "The lowest form found of the neutral, a singlet, from starts that the learned potential OrbMol-v2 proposed. It was relaxed in ωB97X-D3(BJ), in PySCF.", "cross_section": "The binary-encounter-Bethe (BEB) model of Kim and Rudd (Phys. Rev. A 50, 3954), a formula with no fitted constant, on the binding and kinetic energies of Hartree–Fock orbitals from PySCF 2.15.1. Those are in def2-TZVP. The level with the largest share (94%) of the orbital that ωB97X-D3(BJ)'s ion lacks is moved to ωB97M-V's vertical ionisation energy, as is any that lies above that, and the others keep Hartree–Fock's energies, which are often too deep. The rates depend strongly on those levels, so they're rougher than the peak. It's the total over all the ions that a collision gives, but leaves out excitation followed by autoionisation. Orbitals of like energies are listed together. Atoms beyond Ne have that basis uncontracted, and SBKJC core potentials, after Huo and Kim (Chem. Phys. Lett. 319, 576). Ionisation from those cores is left out.", "on_G₀W₀'s_levels": "The same sum, on ωB97X-D3(BJ)'s orbitals in that basis, with their binding energies from PySCF's G₀W₀ (density-fitted, by analytic continuation), and with no level moved. Each estimates a band of the photoelectron spectrum, without spin–orbit coupling, though beyond about 20 eV a real band often breaks up into satellites. Levels that DFT puts deeper than 40 eV only keep DFT's energies, and are marked so. A level's make-up is Löwdin's, in the free atoms' orbitals.", "dipole_and_polarisability": "ωB97M-V without its VV10 term, in PySCF, with all electrons in x2c-TZVPPall and diffuse functions. The polarisability is the electronic part alone, from the dipole in small static fields."}, "checks_against_measurements": ["On 13 measured peak cross sections of main-group molecules (etchants, CO2 and halides of Si, Ga, Ge and Sn), BEB on Hartree–Fock's levels is off by a mean of 1.54 Å² (20.6%), and it misses the limits that were set beforehand (20% in values, 50% in their differences, and 85% of those with the right sign). Its mean signed error is -9.8%, and its largest is 3.71 Å². Its differences between related molecules are 38% off, and 10 of the 11 that are clearly not zero have the right sign. On those 13, BEB on G₀W₀'s levels is off by 22.7%, and misses the limits too. On 7 more (alcohols, oxides of nitrogen and C2H2), which are too few to judge, the two are off by 12.5% and 20.6%, or 16.1% and 19.5% with a rough value for SiMe4.", "The rates, and the cross sections away from the peak, aren't checked.", "On 240 measured photoelectron bands up to 20 eV, of 50 small closed-shell molecules with no metal (matched in order), G₀W₀ is off by a mean of 0.24 eV (1.6%) and at most 1.0 eV, which passes the limit of 3% that was set beforehand. On 58 measured first bands of closed shells, many with heavy atoms, G₀W₀ is off by a mean of 0.15 eV (1.3%) and at most 0.5 eV, which passes the limit of 3% that was set beforehand. Radicals' aren't checked.", "On 16 measured polarisabilities (of hydrides, halides, three metallocenes and OsO4), ωB97M-V is off by a mean of 0.31 Å³ (3.6%), which passes the limit of 6% that was set beforehand, as do its trends. It had no case like this one, so this counts as unchecked."], "vertical_ionisation_energy_eV": {"ωB97M-V": 10.27, "PBE0-D3(BJ)": 10.11, "r²SCAN-D4": 9.91, "B2GP-PLYP-D3(BJ)": 10.27, "CCSD(T)": 10.44}, "Hartree–Fock_orbitals_[binding_eV,kinetic_eV,electrons]": [[10.6, 29.4, 2, "moved to the ionisation energy"], [15.3, 56.2, 2], [17.6, 94.2, 2], [18.0, 91.0, 4], [18.8, 81.5, 4], [19.3, 83.7, 4], [20.9, 74.9, 2], [22.1, 75.4, 4], [22.7, 57.6, 2], [26.4, 75.3, 2], [44.2, 104.5, 6], [46.8, 91.9, 2], [312.4, 436.5, 2], [716.5, 1013.4, 8]], "BEB_cross_section_Å²": {"12 eV": 0.229, "15 eV": 0.609, "20 eV": 1.41, "30 eV": 3.69, "50 eV": 6.25, "70 eV": 7.31, "100 eV": 7.75, "200 eV": 6.99, "500 eV": 4.57, "1000 eV": 2.9}, "its_peak": {"eV": 106, "Å²": 7.76}, "BEB_rate_coefficient_for_Maxwellian_electrons_m³_per_s": {"kT = 2 eV": {"value": 1.1e-16, "with_the_methods'_highest_and_lowest_ionisation_energies": [9.5e-17, 1.3e-16]}, "kT = 3 eV": {"value": 8.6e-16, "with_the_methods'_highest_and_lowest_ionisation_energies": [8e-16, 1e-15]}, "kT = 5 eV": {"value": 6e-15, "with_the_methods'_highest_and_lowest_ionisation_energies": [5.8e-15, 6.6e-15]}, "kT = 10 eV": {"value": 3.7e-14, "with_the_methods'_highest_and_lowest_ionisation_energies": [3.6e-14, 3.9e-14]}}, "on_G₀W₀'s_levels": {"G₀W₀_levels_[binding_eV,kinetic_eV,electrons,make-up]": [[10.5, 39.0, 2, "34% Si 3p, 27% Si 3s"], [14.1, 58.7, 2, "53% F 2p, 30% Si 3s"], [15.2, 96.2, 2, "100% F 2p"], [15.8, 91.8, 4, "98% F 2p"], [16.8, 82.5, 8, "96% F 2p"], [18.7, 73.5, 2, "83% F 2p"], [20.0, 77.1, 4, "75% F 2p"], [20.3, 52.8, 2, "51% F 2p, 27% C 2p"], [23.5, 78.1, 2, "51% F 2p, 22% C 2s"], [38.0, 104.9, 6, "84% F 2s"], [40.5, 90.2, 2, "69% F 2s"], [285.7, 435.9, 2, "100% C 1s", "DFT's"], [674.7, 1012.8, 8, "100% F 1s", "DFT's"]], "BEB_cross_section_Å²": {"12 eV": 0.162, "15 eV": 0.51, "20 eV": 1.73, "30 eV": 4.5, "50 eV": 7.39, "70 eV": 8.54, "100 eV": 8.98, "200 eV": 8.02, "500 eV": 5.2, "1000 eV": 3.29}, "its_peak": {"eV": 104, "Å²": 8.98}, "BEB_rate_coefficient_for_Maxwellian_electrons_m³_per_s": {"kT = 2 eV": 9.1e-17, "kT = 3 eV": 8.5e-16, "kT = 5 eV": 6.8e-15, "kT = 10 eV": 4.4e-14}, "agreement": "Its first level, at 10.47 eV, is 2% above ωB97M-V's vertical ionisation energy. Its peak is 16% above that on Hartree–Fock's levels, and its rate at kT = 3 eV is 1% below theirs."}, "in_ωB97M-V": {"dipole_moment_D": 2.11, "mean_polarisability_Å³": 6.65}, "atoms_in_ωB97X-D3(BJ)_Å": "Si 0.000 0.000 0.000; F 2.384 0.591 -1.307; C 1.398 1.250 -0.652; F 0.942 2.207 -1.486; F 1.982 1.878 0.401; F -1.050 1.149 0.398", "run_times": ["ωB97X-D3(BJ) relaxations of a neutral species, with its vibrations, and its single points in four functionals and with spin–orbit coupling, and its ions at that structure, its Hartree–Fock orbitals and its dipole in small fields, in PySCF (6 atoms): 323 s on 4 vCPUs (AMD EPYC).", "ωB97X-D3(BJ) single points of a neutral and its cation, with the neutral's Hartree–Fock orbitals and G0W0 levels, in PySCF (6 atoms): 48 s on 4 vCPUs (AMD EPYC)."]}